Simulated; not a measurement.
{"formula": "Rb3Pa2S5Br2", "space_group": "I4/mmm", "property": "magnetic ground state among collinear orders", "method": {"name": "r²SCAN+rVV10", "program": "dft", "known_error": "On compounds of Ce, Yb and the actinides in our tests, it told rightly whether a magnet has a net moment or is an antiferromagnet in 29 of 41, and gave moments to 30 of 43 that have no magnetic order. Its competing phases and elements may have used any of our builds. Put on one zero, their energies agreed within 0.13 meV per atom in nine of ten, but about one magnetic run in fifty ended in another state."}, "notes": ["The moments are spins alone, and a site's is that within a sphere whose radius is about 0.4 of its atom's shortest bond.", "The values with spin–orbit coupling rest on a further run, with no atom moved and the spins started along c. All the others leave it out.", "Few compounds of Pa have been made, so a missing competing phase is likelier than usual.", "A partly filled 5f shell has several states in r²SCAN, and a calculation can end in one that is up to 0.1 eV per atom above the lowest, with another gap and another ranking of the magnetic orders.", "The moments on protactinium are the spins alone, without the orbital moment, which opposes the spin and is usually as large or larger. The real moments on protactinium, and their order, may be quite different, or they may vanish.", "r²SCAN puts the filled 5f levels of protactinium too high and the empty ones too low, which can close a gap.", "r²SCAN+rVV10 can give a metal moments that are too large, or that the real one lacks, and can choose the wrong order."], "caution": "Some of these results are doubtful; see the notes after them.", "values": {"magnetic_order": "antiferromagnetic", "kind_of_order_is_decided_in_this_method": false, "net_moment_μB_per_formula_unit": 0.0, "site_moments_μB": {"Pa": [0.5, -0.5]}, "with_spin_orbit": {"sizes_of_spin_moments_μB": {"Pa": 0.39}}, "without_it_on_the_same_k_points": {"sizes_of_spin_moments_μB": {"Pa": 0.5}}, "list_of_orders": [{"order": "the ground state's order (spins opposed in all of the Pa–Pa pairs at 5.23 Å, all at 5.27 Å and half at 9.45 Å)", "energy_meV_per_magnetic_atom": -1.3}, {"order": "spins opposed in half of the Pa–Pa pairs at 5.23 Å, half at 5.27 Å and 3/4 at 9.45 Å", "energy_meV_per_magnetic_atom": -0.7}, {"order": "spins opposed in all of the Pa–Pa pairs at 5.23 Å, half at 5.27 Å and half at 9.45 Å", "energy_meV_per_magnetic_atom": -0.5}, {"order": "parallel spins", "energy_meV_per_magnetic_atom": 0}]}, "structure": {"cell": {"a": 5.275, "c": 27.822}, "sites": [["Rb", "2a", 0, 0, 0], ["Rb", "4e", 0, 0, 0.1778], ["Pa", "4e", 0, 0, 0.406], ["S", "2b", 0, 0, 0.5], ["S", "8g", 0, 0.5, 0.0974], ["Br", "4e", 0, 0, 0.3008]], "relaxed_in": "r²SCAN+rVV10", "starting_structure": "a calculated one from the Alexandria database"}, "ground_state": {"method": "r²SCAN+rVV10", "program": "dft", "energy_above_hull_meV_per_atom": 67}, "notes_on_the_results": {"notes": ["By their coarse meshes of k-points, the list's energies can be several meV off.", "The magnetic order is undecided, since the lowest states are too close to rank with confidence. One of them has a net moment of 1.0 μB per formula unit, and the values are for another. Spins are opposed in all of the Pa–Pa pairs at 5.23 Å and in all at 5.27 Å. The pairs that S bridges at over 140° are Pa–S–Pa at 5.23 Å (180°) and 5.27 Å (176°), all opposed.", "This is the lowest state found from 12 collinear starts. The list's distances and energies, per Pa, are from rougher runs with fewer k-points, on the structure relaxed from parallel spins. With the full k-points, and relaxed only where that promised a gain, this state lies 1.3 meV per Pa below parallel spins. Relaxing this order promised next to no gain, so its structure is the one to which the parallel start relaxed. The list leaves out further states, from 0.0 up.", "The search for the ground state has two passes, and its times and messages cover both. That descent is used where it ends clearly lower. The competing phases had no such descent, so a magnetic one may have a lower state too, which would raise the crystal against it. Other runs, those with parallel spins too, may have ended in higher fillings of the orbitals with no warning, so the differences between the magnetic orders can be off either way.", "The filling of the orbitals can lower the symmetry, and so split sites and k-points that would be equivalent. The space group, polarity and names of k-points here are those of the structure with any slight distortion averaged out."]}}